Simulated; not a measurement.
{"formula": "Sc2Ir2GaAl3", "space_group": "Cm", "property": "plasma frequency and Fermi velocity", "method": {"name": "r²SCAN", "program": "The DFT code and BoltzTraP2 26.3.1", "known_error": "In our tests on 28 metals, its plasma frequencies missed the measured ones by 13% in the median and were mostly too high, most of all in the magnets Fe and FeSn, at 1.7 and 2.6 times the measured."}, "notes": ["BoltzTraP2 interpolated the bands from 1101 irreducible k-points. The sums over the Fermi surface are at 300 K, without spin–orbit coupling. The plasma frequency is Drude's, unscreened. All electrons are taken to have one mean free path λ, which isn't calculated. Correlations that make electrons heavier are left out."], "structure": {"cell": {"a": 9.559, "b": 4.113, "c": 6.959, "beta": 90.29}, "sites": [["Sc", "2a", 0, 0, 0], ["Sc", "2a", 0.1446, 0, 0.5064], ["Ir", "2a", 0.2812, 0, 0], ["Ir", "2a", 0.8577, 0, 0.5024], ["Ga", "2a", 0.4365, 0, 0.7031], ["Al", "2a", 0.4226, 0, 0.3067], ["Al", "2a", 0.7171, 0, 0.1998], ["Al", "2a", 0.7164, 0, 0.8055]], "relaxed_in": "r²SCAN", "starting_structure": "a calculated one from the Open Quantum Materials Database"}, "values": {"plasma_frequency_eV": 4.26, "rms_fermi_velocity_1e5_m_per_s": 4.61, "resistivity_times_mean_free_path_1e-16_ohm_m2": 13.3, "lowest_plasma_frequency_eV": 3.9, "highest_plasma_frequency_eV": 4.73, "resistivity_times_mean_free_path_along_best_axis_1e-16_ohm_m2": 11.3, "resistivity_times_mean_free_path_along_worst_axis_1e-16_ohm_m2": 15.2}, "ground_state": {"method": "r²SCAN", "program": "dft", "energy_above_hull_meV_per_atom": 84, "magnetic_order": "none"}, "notes_on_the_results": {"notes": ["The plasma frequency is 4.73 eV along b, 4.12 at 17° from c and 3.90 at 17° from the normal to the bc plane, with a root mean square of 4.26. On their own k-mesh, these sums have 0.56 states per eV and atom at the Fermi level.", "The resistivity times λ is 11.3 × 10⁻¹⁶ Ω m² along b, 14.0 at 27° from [10−1] and 15.2 at 9° from [101], with a harmonic mean of 13.3."]}, "run_times": {"this_property": ["r²SCAN single point with band energies, 5 runs (8 atoms, 320 k-points): from 12 s (bands at 164 k-points) to 30 s (bands at 1,101 k-points) on 16 vCPUs (AMD EPYC), summing to 87 s.", "BoltzTraP2, band interpolation and Boltzmann transport, 3 runs (8 atoms, 5 bands): from 4 s (164 irreducible k-points) to 12 s (1,101 irreducible k-points) on 4 vCPUs (AMD EPYC), summing to 22 s.", "Together these used 25 vCPU-minutes."]}}